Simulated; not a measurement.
{"formula": "C8H5F", "space_group": "P2_1", "property": "spin–orbit splittings at the band edges", "method": {"name": "r²SCAN with spin–orbit coupling", "program": "dft", "known_error": "In our tests on 11 semiconductors with no atom heavier than tellurium, r²SCAN's split-off energies were typically 5% under the measured ones (in Carrier and Wei, arXiv:cond-mat/0403409), while its gaps are usually too narrow, and its spin splittings have had only one test against measurement (Sakano et al., arXiv:1205.3005)."}, "notes": ["The bands, and so the gap, were made self-consistent with spin–orbit coupling, with no atom moved.", "Coordinates of k are in the reciprocal axes of the conventional cell.", "The remaining notes are on the crystal's structure and ground state.", "In a crystal of molecules, the gap in r²SCAN+rVV10 was typically 35 to 45% narrower than by G₀W₀ in our tests."], "values": {"r²SCAN_gap_without_the_coupling_eV": 3.67, "r²SCAN_gap_with_the_coupling_eV": 3.67, "valence_top_at": "near k = (0, 0.38, 0)", "conduction_bottom_at": "near k = (0.5, 0.33, 0)", "valence_spin_splitting_meV": 0, "conduction_spin_splitting_meV": 0}, "structure": {"cell": {"a": 3.766, "b": 5.793, "c": 13.428, "beta": 97.89}, "sites": [["C", "2a", 0.0417, 0, 0.1897], ["C", "2a", 0.0591, 0.0548, 0.2921], ["C", "2a", 0.0772, 0.7662, 0.6794], ["C", "2a", 0.1101, 0.6593, 0.8798], ["C", "2a", 0.2179, 0.8972, 0.3661], ["C", "2a", 0.2299, 0.9203, 0.752], ["C", "2a", 0.2484, 0.8685, 0.8536], ["C", "2a", 0.3547, 0.7622, 0.4284], ["H", "2a", 0.0617, 0.8086, 0.6004], ["H", "2a", 0.1464, 0.8387, 0.1651], ["H", "2a", 0.3358, 0.0825, 0.7287], ["H", "2a", 0.3664, 0.9856, 0.9117], ["H", "2a", 0.4743, 0.6393, 0.4822], ["F", "2a", 0.1235, 0.6082, 0.9785]], "relaxed_in": "r²SCAN+rVV10", "starting_structure": "a measured one from the Crystallography Open Database"}, "ground_state": {"method": "r²SCAN+rVV10", "program": "dft", "energy_above_hull_meV_per_atom": 353, "magnetic_order": "none"}, "notes_on_the_results": {"notes": ["Without the coupling, neither edge is a threefold level that lies clear of the other bands, so no split-off energy is given.", "Spins at the valence edge: the band's two branches lie within 1 meV of each other. The edge lies 0.136 Å⁻¹ from the zone-boundary point k = (0, 0.5, 0), where time reversal makes them meet, and 15 meV higher than the band there. That is more than the splitting, so the edge has been moved by something else, and no linear coefficient describes it.", "Spins at the conduction edge: the band's two branches lie within 1 meV of each other. The edge lies 0.181 Å⁻¹ from the zone-boundary point k = (0.5, 0.5, 0), where time reversal makes them meet, and 34 meV lower than the band there. That is more than the splitting, so the edge has been moved by something else, and no linear coefficient describes it.", "The remaining notes are on the crystal's structure and ground state.", "Its volume ends 5% smaller than in the measured structure from which it began. The calculation leaves out thermal and zero-point expansion."]}, "run_times": {"this_property": ["r²SCAN single point (28 atoms, 32 k-points): 17 s on 4 vCPUs (Intel Xeon).", "r²SCAN single point (28 atoms, 150 k-points): 18 s on 16 vCPUs (Intel Xeon).", "r²SCAN single point with band energies, 3 runs (28 atoms, 32 k-points): from 4 s (bands at 17 k-points) to 14 s (bands at 94 k-points) on 16 vCPUs, summing to 29 s.", "r²SCAN+SOC single point with band energies (28 atoms, 32 k-points, with a search for the band edges over many further k-points): 59 s on 16 vCPUs (Intel Xeon).", "Together these used 29 vCPU-minutes."]}}